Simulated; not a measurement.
{"formula": "Ba3SiO5", "space_group": "I4/mcm", "property": "electronic permittivity and Born charges", "method": {"name": "HSE06 perturbation theory, with the ions held, on the structure from r²SCAN", "program": "dft", "known_error": "In our tests of HSE06 on 19 crystals without moments, the electronic permittivity was typically 2% from the measured one, and at worst 35% too low."}, "notes": ["The indices and the reflectance, at normal incidence, hold well below the gap and above the vibrations, and the polarisability is by Clausius and Mossotti's relation. A single permittivity is a mean over directions, and the single index and the reflectance follow from the mean electronic permittivity. The principal indices are listed lowest first, and the birefringence is their spread.", "Tensors have x along a and y in the plane of a and b, and a Born tensor is that of the atom at its site's listed position, with a row for each direction of the field. An element's sites are numbered in the structure's order.", "The structure's stability wasn't tested in HSE06.", "The remaining notes are on the crystal's structure and ground state.", "The gap in r²SCAN is typically 20 to 30% too narrow, by our tests."], "values": {"electronic_permittivity": 3.38, "refractive_index": 1.84, "principal_refractive_indices": [1.833, 1.842, 1.842], "birefringence": 0.009, "reflectance_below_the_gap": 0.087, "electronic_polarisability_Å3_per_formula_unit": 15.9, "electronic_permittivity_tensor": [[3.39, 0, 0], [0, 3.39, 0], [0, 0, 3.36]], "born_charges_e": [{"site": "Ba1", "mean": 2.71, "tensor": [[2.61, 0, 0], [0, 2.61, 0], [0, 0, 2.92]]}, {"site": "Ba2", "mean": 2.72, "tensor": [[2.83, -0.1, 0], [-0.1, 2.83, 0], [0, 0, 2.51]]}, {"site": "Si", "mean": 2.92, "tensor": [[2.73, 0, 0], [0, 2.73, 0], [0, 0, 3.3]]}, {"site": "O1", "mean": -2.63, "tensor": [[-2.71, 0.12, 0], [-0.12, -2.71, 0], [0, 0, -2.46]]}, {"site": "O2", "mean": -2.11, "tensor": [[-2.07, -0.23, -0.32], [-0.23, -2.07, -0.32], [-0.34, -0.34, -2.2]]}]}, "structure": {"cell": {"a": 7.299, "c": 11.274}, "sites": [["Ba", "4a", 0, 0, 0.25], ["Ba", "8h", 0.1825, 0.6825, 0], ["Si", "4b", 0, 0.5, 0.25], ["O", "4c", 0, 0, 0], ["O", "16l", 0.1272, 0.6272, 0.3373]], "relaxed_in": "r²SCAN", "starting_structure": "a measured one from the Crystallography Open Database"}, "ground_state": {"method": "r²SCAN", "program": "dft", "energy_above_hull_meV_per_atom": 0, "magnetic_order": "none"}, "run_times": {"this_property": ["HSE06 single point (18 atoms, 2×2×2 k-mesh): 19 s on 16 vCPUs (AMD EPYC).", "HSE06 DFPT permittivity and Born charges with their ground state (18 atoms, 2×2×2 k-mesh): 1.7 min on 16 vCPUs (AMD EPYC).", "Together these used 32 vCPU-minutes."]}}